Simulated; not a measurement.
{"material": "I4/mmm In(110) on P-6m2 InSe(0001)", "family": "metals on semiconductors and insulators", "design": {"substrate": "InSe P-6m2", "film": "In", "fit": 1}, "method": "One abrupt interface between two stoichiometric slabs in vacuum, at 0 K, with the film strained to the substrate. Indices are on the axes of each space group's standard setting. Each crystal was relaxed beforehand in r²SCAN+rVV10 in VASP. The learned potential PET-MAD ranked its faces and endings, and with D3 chose the arrangement, and but for magnetic metals and some other magnets set the film's thinning and inner displacements and each slab's far face, which DFT holds as they are. r²SCAN+rVV10 in our DFT code (PAW, 480 eV, dipole correction) relaxed up to 6 Å on each side of the interface, and the same atoms of each slab alone, for up to three pairs of endings. The values are those of the pair with the highest work of separation less the cost of its two cuts, which is the potential's less what the bare slabs gain in DFT. Band edges are those of the unstrained bulk crystals in HSE06, plus any spin–orbit shift from r²SCAN in VASP, lined up by the atoms' potentials in each slab's middle, and followed to the interface along any field there.", "check_against_measurements": {"summary": "The barriers were compared with published measurements on 249 pairs, whatever face was measured and with a pair's two barriers related by its measured gap, and were 0.45 eV off for electrons and 0.53 for holes (root mean square), with the largest misses on wide gaps. Their differences between two substrates under one metal beat predicting none, though for electrons only narrowly without the gaps of over 5 eV, but those between two metals on one substrate didn't: they were 0.44 eV off against 0.38, though 70% of those measured at 0.2 eV or more had the right sign. The works were compared with those of 62 pairs, mostly from liquid drops on ceramics or glass and then raised by 28% (the median by which the solid metals' calculated surface energies exceed their liquids' measured surface tensions), and were 0.76 J/m² too high on average, most of all on nitrides, SiC and diamond, and their differences were worse than predicting none (1.04 against 0.54 J/m²). The dipole is unchecked. Where two metals' barriers were calculated to differ by 0.65 eV or more, the measured difference was typically a third of that, so a ranking of metals is the calculation's, and may not hold in real contacts. The 25 electron barriers that were calculated at 0.6 eV or less, with 1.5 eV or more for holes, were 0.5 eV too low on average. About a fifth of the library was added after this comparison: most of its magnets, ordered alloys and semimetals, every crystal of over 24 atoms, and those with Pr, Nd or a noble gas. Eleven electron barriers with those metals, seven of them Cr's, were then 0.77 eV off, or 0.43 without Cr on BN, which was 2.2 eV too low. Three more were stopped unfinished.", "properties": {"electron barrier": {"bar": "missed, with an error in a change of substrate of 0.63 eV, against a bar of 0.40 and 1.31 for predicting no change", "least_change_taken_as_resolved": "0.65 eV"}, "hole barrier": {"bar": "missed, with an error in a change of substrate of 0.80 eV, against a bar of 0.40 and 1.71 for predicting no change", "least_change_taken_as_resolved": "0.8 eV"}}, "failed": {"a barrier's change between two metals on one substrate": "an error of 0.44 eV, against a bar of 0.40 and 0.38 for predicting no change", "work of separation": "an error in a change of 1.04 J/m², against a bar of 0.45 and 0.54 for predicting no change"}}, "warnings": ["Nothing tests whether the two crystals would react, or whether this interface could be grown. Other faces, endings or oxygen contents can give very different values."], "caution": "Some of these results are doubtful; see the notes after them.", "substrate": {"formula": "InSe", "space_group": "P-6m2", "face": "(0001)", "cells_in_the_ending": 1, "outer_planes_before_relaxing": "Se, In at 1.3 Å", "hse06_gap_eV": 1.1, "r2scan_rvv10_gap_without_spin_orbit_coupling_eV": 0.79, "spin_orbit_coupling_included": true, "bare_ionisation_energy_eV": 5.66, "bare_electron_affinity_eV": 4.56}, "film": {"formula": "In", "space_group": "I4/mmm", "face": "(110)", "cells_in_the_ending": 1, "outer_planes_before_relaxing": "In, In at 2.3 Å", "note": "The lattice lengths are the unstrained crystal's, and the bare levels the strained film's.", "bare_work_function_eV": 4.16}, "fit": "6 cells of In(110) on 5 of InSe(0001), with [1-1-1] along [1-100], in 70.2 Å² and 110 atoms; the film is strained by +5.0% and +0.9% in the plane and −4.6% along its normal", "values": {"electron_barrier_eV": -0.16, "hole_barrier_eV": 1.26, "work_of_separation_J_per_m2": 0.31, "shortest_distance_across_A": 3.39, "interface_dipole_eV": -0.25}, "standard_errors": {"electron_barrier_eV": 0.2, "hole_barrier_eV": 0.2, "interface_dipole_eV": 0.2}, "definitions": {"electron_barrier_eV": "The substrate's conduction edge less the Fermi level.", "hole_barrier_eV": "The Fermi level less the substrate's valence edge.", "work_of_separation_J_per_m2": "The energy to part the interface into two relaxed slabs, with the film still strained.", "shortest_distance_across_A": "The shortest distance between an atom of the substrate and one of the film.", "interface_dipole_eV": "How far joining raises the film's levels against the substrate's, from where a common vacuum level puts them.", "standard_errors": "Rough allowances for tied endings, a field in a slab, charge in r²SCAN's bands or a semimetal's gap on the k-mesh. They aren't statistical, and leave out the method's own error."}, "search": ["the learned potential PET-MAD, with D3's dispersion, relaxed 32 placings, and has a work of separation of 0.41 J/m² for this one", "InSe ends, before relaxing and in one cell of its face, in Se, In at 1.3 Å"], "other_endings": [], "bonding": "shortest distance across 3.39 Å (In–Se, the film's atom first); contacts within 1.17 times their covalent radii and 0.7 Å of both atoms' shortest: none", "structure": {"cell_A": [[0.0, 6.973, 0.0], [-10.065, -3.487, 0.0], [0.0, 0.0, 56.0]], "symbols": "Se In In Se Se In In Se Se In In Se Se In In Se Se In In Se Se In In Se Se In In Se Se In In Se Se In In Se Se In In Se Se In In Se Se In In Se Se In In Se Se In In Se Se In In Se Se In In Se Se In In Se Se In In Se Se In In Se Se In In Se In In In In In In In In In In In In In In In In In In In In In In In In In In In In In In", "substrate_atoms": 80, "positions_from_the_learned_potential_A": [[-8.05, 0.01, 6.76], [-8.05, 2.33, 8.03], [-8.05, 2.32, 10.82], [-8.05, 0.0, 12.09], [-6.04, 1.16, 15.21], [-8.05, 0.0, 16.48], [-8.05, 0.0, 19.27], [-6.04, 1.16, 20.53], [-8.05, 0.0, 23.66], [-8.05, 2.32, 24.92], [-8.05, 2.32, 27.71], [-8.05, 0.0, 28.98], [-6.04, 1.16, 32.1], [-8.06, -0.0, 33.35], [-8.05, -0.03, 36.16], [-6.03, 1.13, 37.46], [-4.02, 0.01, 6.76], [-4.02, 2.33, 8.03], [-4.03, 2.32, 10.82], [-4.03, 0.0, 12.09], [-2.01, 1.16, 15.21], [-4.03, 0.0, 16.48], [-4.03, 0.0, 19.27], [-2.01, 1.16, 20.53], [-4.03, 0.0, 23.66], [-4.03, 2.32, 24.92], [-4.03, 2.32, 27.71], [-4.03, 0.0, 28.98], [-2.01, 1.16, 32.1], [-4.03, -0.0, 33.35], [-4.02, -0.03, 36.14], [-2.0, 1.13, 37.47], [-6.03, 3.49, 6.76], [-6.03, -1.16, 8.03], [-6.04, -1.16, 10.82], [-6.04, 3.49, 12.09], [-4.03, 4.65, 15.21], [-6.04, 3.49, 16.48], [-6.04, 3.49, 19.27], [-4.03, 4.65, 20.53], [-6.04, 3.49, 23.66], [-6.04, -1.16, 24.92], [-6.04, -1.16, 27.71], [-6.04, 3.49, 28.98], [-4.03, 4.65, 32.1], [-6.04, 3.49, 33.36], [-6.03, 3.46, 36.16], [-4.02, 4.63, 37.49], [-10.06, -3.48, 6.76], [-10.06, -1.16, 8.03], [-10.06, -1.16, 10.82], [0.0, 0.0, 12.09], [-8.05, -2.32, 15.21], [0.0, 0.0, 16.48], [0.0, 0.0, 19.27], [-8.05, -2.32, 20.53], [0.0, 0.0, 23.66], [-10.06, -1.16, 24.92], [-10.06, -1.16, 27.71], [0.0, 0.0, 28.98], [-8.05, -2.32, 32.1], [-0.0, 6.97, 33.35], [-10.05, 3.45, 36.15], [-8.04, -2.35, 37.49], [-2.01, 3.49, 6.76], [-2.01, 5.82, 8.03], [-2.01, 5.81, 10.82], [-2.01, 3.49, 12.09], [0.0, 4.65, 15.21], [-2.01, 3.49, 16.48], [-2.01, 3.49, 19.27], [0.0, 4.65, 20.53], [-2.01, 3.49, 23.66], [-2.01, 5.81, 24.92], [-2.01, 5.81, 27.71], [-2.01, 3.49, 28.98], [0.0, 4.65, 32.1], [-2.02, 3.49, 33.36], [-2.0, 3.46, 36.17], [-10.06, 1.13, 37.49], [-7.34, -0.92, 49.24], [-9.02, 0.82, 47.01], [-7.34, -0.92, 44.78], [-9.14, 0.84, 42.59], [-7.3, -0.84, 40.41], [-7.34, 2.57, 49.24], [-9.02, -2.67, 47.01], [-7.34, 2.57, 44.78], [-8.91, -2.66, 42.6], [-7.46, 2.44, 40.32], [-0.63, 2.57, 49.24], [-2.31, 4.3, 47.01], [-0.63, 2.57, 44.78], [-2.36, 4.21, 42.39], [-0.52, 2.44, 40.32], [-0.63, 6.05, 49.24], [-2.31, 0.82, 47.01], [-0.63, 6.05, 44.78], [-2.29, 0.86, 42.67], [-0.69, 6.15, 40.4], [-3.99, 2.57, 49.24], [-5.67, 4.3, 47.01], [-3.99, 2.57, 44.78], [-5.63, 4.22, 42.41], [-4.01, 2.33, 40.25], [-3.99, -0.92, 49.24], [-5.67, 0.82, 47.01], [-3.99, -0.92, 44.78], [-5.7, 0.85, 42.68], [-4.0, -0.85, 40.42]], "relaxed_positions_A": [[-8.05, 0.01, 6.76], [-8.05, 2.33, 8.03], [-8.05, 2.32, 10.82], [-8.05, 0.0, 12.09], [-6.04, 1.16, 15.21], [-8.05, 0.0, 16.48], [-8.05, 0.0, 19.27], [-6.04, 1.16, 20.53], [-8.05, 0.0, 23.66], [-8.05, 2.32, 24.92], [-8.05, 2.32, 27.71], [-8.05, 0.0, 28.98], [-6.04, 1.16, 32.1], [-8.05, -0.0, 33.36], [-8.06, -0.02, 36.15], [-6.04, 1.14, 37.43], [-4.02, 0.01, 6.76], [-4.02, 2.33, 8.03], [-4.03, 2.32, 10.82], [-4.03, 0.0, 12.09], [-2.01, 1.16, 15.21], [-4.03, 0.0, 16.48], [-4.03, 0.0, 19.27], [-2.01, 1.16, 20.53], [-4.03, 0.0, 23.66], [-4.03, 2.32, 24.92], [-4.03, 2.32, 27.71], [-4.03, 0.0, 28.98], [-2.01, 1.16, 32.1], [-4.03, -0.0, 33.35], [-4.02, -0.03, 36.13], [-2.02, 1.14, 37.43], [-6.03, 3.49, 6.76], [-6.03, -1.16, 8.03], [-6.04, -1.16, 10.82], [-6.04, 3.49, 12.09], [-4.03, 4.65, 15.21], [-6.04, 3.49, 16.48], [-6.04, 3.49, 19.27], [-4.03, 4.65, 20.53], [-6.04, 3.49, 23.66], [-6.04, -1.16, 24.92], [-6.04, -1.16, 27.71], [-6.04, 3.49, 28.98], [-4.03, 4.65, 32.1], [-6.04, 3.49, 33.36], [-6.04, 3.47, 36.15], [-4.03, 4.63, 37.45], [-10.06, -3.48, 6.76], [-10.06, -1.16, 8.03], [-10.06, -1.16, 10.82], [0.0, 0.0, 12.09], [-8.05, -2.32, 15.21], [0.0, 0.0, 16.48], [0.0, 0.0, 19.27], [-8.05, -2.32, 20.53], [0.0, 0.0, 23.66], [-10.06, -1.16, 24.92], [-10.06, -1.16, 27.71], [0.0, 0.0, 28.98], [-8.05, -2.32, 32.1], [0.0, 6.97, 33.36], [-10.06, 3.46, 36.15], [-8.05, -2.35, 37.46], [-2.01, 3.49, 6.76], [-2.01, 5.82, 8.03], [-2.01, 5.81, 10.82], [-2.01, 3.49, 12.09], [0.0, 4.65, 15.21], [-2.01, 3.49, 16.48], [-2.01, 3.49, 19.27], [0.0, 4.65, 20.53], [-2.01, 3.49, 23.66], [-2.01, 5.81, 24.92], [-2.01, 5.81, 27.71], [-2.01, 3.49, 28.98], [0.0, 4.65, 32.1], [-2.01, 3.49, 33.36], [-2.02, 3.47, 36.15], [-10.07, 1.14, 37.46], [-7.38, -0.87, 49.43], [-9.06, 0.87, 47.21], [-7.38, -0.87, 44.98], [-9.12, 0.89, 42.7], [-7.3, -0.81, 40.51], [-7.38, 2.62, 49.43], [-9.06, -2.62, 47.21], [-7.38, 2.62, 44.98], [-8.95, -2.67, 42.72], [-7.44, 2.45, 40.33], [-0.67, 2.62, 49.43], [-2.35, 4.36, 47.21], [-0.67, 2.62, 44.98], [-2.35, 4.26, 42.47], [-0.55, 2.44, 40.42], [-0.67, 6.1, 49.43], [-2.35, 0.87, 47.21], [-0.67, 6.11, 44.98], [-2.33, 0.88, 42.79], [-0.65, 6.2, 40.43], [-4.02, 2.62, 49.43], [-5.7, 4.36, 47.21], [-4.02, 2.62, 44.98], [-5.62, 4.23, 42.49], [-4.02, 2.35, 40.3], [-4.02, -0.87, 49.43], [-5.7, 0.87, 47.21], [-4.02, -0.87, 44.98], [-5.7, 0.9, 42.78], [-3.96, -0.76, 40.45]], "largest_force_eV_per_A": 0.023}, "notes_on_the_results": {"known_limit": "Against measurements of liquid metals on crystals with a gap, this method's works of separation did worse than predicting no change. They are those of ideal, clean faces, and can be many times the measured ones, above all on diamond, SiC and nitrides. ", "warnings": ["The Fermi level has reached r²SCAN's own conduction band, whose carriers hold it back, so the barriers are less sure. The edges are read just behind the relaxed atoms.", "A negative barrier's size isn't reliable, since the edges were corrected after the charge had settled, and the k-mesh misses the band's extremum. It means that there is little or no barrier, and that the other is about the gap.", "The calculated cell of In differs in shape from its measured one by over 5%, so the fit and the strains may not be the real crystal's."]}, "run_times": ["structure search with the learned potential PET-MAD and D3 (110 atoms): 112 s on 16 vCPUs (AMD EPYC).", "r²SCAN+rVV10 potentials and edges of a bulk crystal in our DFT code (8 atoms): 7 s on 16 vCPUs (AMD EPYC).", "HSE06 band edges of a bulk crystal in our DFT code (8 atoms): 10 s on 16 vCPUs (AMD EPYC).", "r²SCAN+rVV10 relaxation of a slab in our DFT code, 3 runs (30 to 110 atoms): 22 to 295 s each on 16 vCPUs (AMD EPYC).", "r²SCAN+rVV10 single point of a slab in our DFT code (110 atoms): 186 s on 60 vCPUs (AMD EPYC).", "r²SCAN+rVV10 single point of a slab in our DFT code, 2 runs (30 to 80 atoms): 12 to 284 s each on 16 vCPUs (AMD EPYC, Intel Xeon)."]}